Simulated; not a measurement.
{"formula": "RbCoF3", "space_group": "Cmcm", "property": "Bader charges", "method": {"name": "r²SCAN+U (U = 2.3 eV on Co), with Bader's analysis of the density", "program": "our DFT code", "known_error": "In our tests on over 100 crystals, our DFT code's and VASP's mean charges of an element differed by 0.01 e in the median, and by about 0.3 e at most, in perchlorates, where our DFT code's match a calculation with all the electrons."}, "notes": ["A Bader charge is not an oxidation state: in a salt it's usually smaller, and in an alloy it also counts how the atoms share the space.", "Our own script averages the atoms' charges, and gives any maximum of the density on a bond between two like atoms of a non-metal or metalloid to those atoms.", "The remaining notes are on the crystal's structure and ground state.", "The crystal's structure is within 0.1 Å of space group P6_3/mmc.", "In our tests on five chlorides and bromides, the gap in r²SCAN with a U was up to 1.5 eV too narrow. We have tested no fluoride, whose gap may be several eV too narrow.", "r²SCAN+U can choose the wrong magnetic order, or give one to a crystal that really has none.", "With a U, an order of the d orbitals can distort a crystal far more than it really does."], "values": {"mean_charges_e": {"Rb": 0.91, "Co": 1.53, "F": -0.81}, "mean_basin_volumes_Å3": {"Rb": 22.9, "Co": 9.0, "F": 13.7}}, "structure": {"cell": {"a": 5.903, "b": 10.235, "c": 14.494}, "sites": [["Rb", "4c", 0, 0.0007, 0.25], ["Rb", "8f", 0, 0.3323, 0.0937], ["Co", "4a", 0, 0, 0], ["Co", "8f", 0, 0.3339, 0.6549], ["F", "4c", 0, 0.5164, 0.25], ["F", "8f", 0, 0.1654, 0.5801], ["F", "8g", 0.2273, 0.7403, 0.25], ["F", "16h", 0.2492, 0.0843, 0.0788]], "relaxed_in": "r²SCAN+U (U = 2.3 eV on Co)", "starting_structure": "a calculated one from the Materials Project"}, "ground_state": {"method": "r²SCAN+U", "program": "our DFT code", "energy_above_hull_meV_per_atom": 9, "magnetic_order": "ferrimagnetic"}, "notes_on_the_results": {"notes": ["The remaining notes are on the crystal's structure and ground state.", "The crystal's relaxation began in space group P6_3/mmc with 30 atoms in the primitive cell, and didn't keep that symmetry.", "The crystal lies 9 meV per atom above another structure of this formula, one built by analogy with a form of NaCoF₃, in space group Pm-3m."]}, "run_times": {"this_property": ["Our DFT code, r²SCAN+U single point with Bader charges (30 atoms, 147 k-points, spin-polarised): 74 s on 16 vCPUs (AMD EPYC)."]}}